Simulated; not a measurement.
{"formula": "Ca4YO(BO3)3", "space_group": "Cm", "property": "infrared spectrum", "method": {"name": "r²SCAN, from the harmonic vibrations at Γ and the Born charges", "program": "dft", "known_error": "In our tests of r²SCAN on 200 measured infrared and Raman lines of 41 crystals, half of the frequencies were within 1.6% and nine in ten within 7%, soft ones worst, but no intensity was compared with a measurement."}, "notes": ["By symmetry, the optical modes are 27A′ + 24A″, seen in both Raman and infrared spectra.", "Only a few kinds of bond are examined in naming a mode's motion, so it may also stretch others.", "The lines are at their harmonic, transverse frequencies. Stability away from Γ wasn't calculated. Intensities are areas, averaged over directions and for a mole of the formula as it's written. A relative one has the largest as 100. Brackets give the direction of the field that is absorbed. Only the main shares of the kinetic energy are given.", "The remaining notes are on the crystal's structure and ground state.", "The gap in r²SCAN is typically 20 to 30% too narrow, by our tests."], "values": {"infrared_active_lines": 51, "strongest_line_cm-1": 1259, "its_intensity_km_per_mol": 3151, "total_intensity_km_per_mol": 13443, "highest_polar_longitudinal_frequency_cm-1": 1364, "lines": [{"frequency_cm-1": 61, "symmetry": "A″ (∥ b)", "relative_intensity": 0, "raman_active": true, "kinetic_energy": "O 53%, Ca 30%, Y 17%"}, {"frequency_cm-1": 105, "symmetry": "A′ (⊥ b)", "relative_intensity": 3, "raman_active": true, "kinetic_energy": "O 44%, Ca 34%, Y 19%"}, {"frequency_cm-1": 106, "symmetry": "A″ (∥ b)", "relative_intensity": 0, "raman_active": true, "kinetic_energy": "Ca 60%, O 38%"}, {"frequency_cm-1": 121, "symmetry": "A′ (⊥ b)", "relative_intensity": 0, "raman_active": true, "kinetic_energy": "Y 43%, Ca 39%, O 17%"}, {"frequency_cm-1": 133, "symmetry": "A′ (⊥ b)", "relative_intensity": 0, "raman_active": true, "kinetic_energy": "O 44%, Ca 38%"}, {"frequency_cm-1": 139, "symmetry": "A″ (∥ b)", "relative_intensity": 4, "raman_active": true, "kinetic_energy": "Ca 53%, O 40%"}, {"frequency_cm-1": 144, "symmetry": "A″ (∥ b)", "relative_intensity": 1, "raman_active": true, "kinetic_energy": "Ca 57%, O 42%"}, {"frequency_cm-1": 170, "symmetry": "A′ (⊥ b)", "relative_intensity": 1, "raman_active": true, "kinetic_energy": "Ca 43%, Y 42%"}, {"frequency_cm-1": 175, "symmetry": "A′ (⊥ b)", "relative_intensity": 5, "raman_active": true, "kinetic_energy": "O 61%, Ca 35%"}, {"frequency_cm-1": 176, "symmetry": "A″ (∥ b)", "relative_intensity": 4, "raman_active": true, "kinetic_energy": "O 58%, Y 30%"}, {"frequency_cm-1": 200, "symmetry": "A″ (∥ b)", "relative_intensity": 2, "raman_active": true, "kinetic_energy": "Ca 69%, O 22%"}, {"frequency_cm-1": 213, "symmetry": "A″ (∥ b)", "relative_intensity": 5, "raman_active": true, "kinetic_energy": "O 55%, Ca 35%"}, {"frequency_cm-1": 239, "symmetry": "A″ (∥ b)", "relative_intensity": 7, "raman_active": true, "kinetic_energy": "O 65%, Ca 24%", "motion": "shifts BO₃ groups"}, {"frequency_cm-1": 245, "symmetry": "A′ (⊥ b)", "relative_intensity": 11, "raman_active": true, "kinetic_energy": "O 51%, Ca 39%"}, {"frequency_cm-1": 247, "symmetry": "A″ (∥ b)", "relative_intensity": 0, "raman_active": true, "kinetic_energy": "O 56%, Ca 32%"}, {"frequency_cm-1": 252, "symmetry": "A′ (⊥ b)", "relative_intensity": 0, "raman_active": true, "kinetic_energy": "O 74%, Ca 18%"}, {"frequency_cm-1": 255, "symmetry": "A′ (⊥ b)", "relative_intensity": 20, "raman_active": true, "kinetic_energy": "O 68%", "motion": "stretches Y–O"}, {"frequency_cm-1": 263, "symmetry": "A′ (⊥ b)", "relative_intensity": 2, "raman_active": true, "kinetic_energy": "O 56%, Ca 39%"}, {"frequency_cm-1": 271, "symmetry": "A″ (∥ b)", "relative_intensity": 0, "raman_active": true, "kinetic_energy": "O 81%, Ca 17%", "motion": "turns BO₃ groups"}, {"frequency_cm-1": 283, "symmetry": "A′ (⊥ b)", "relative_intensity": 10, "raman_active": true, "kinetic_energy": "Ca 61%, O 33%"}, {"frequency_cm-1": 296, "symmetry": "A″ (∥ b)", "relative_intensity": 6, "raman_active": true, "kinetic_energy": "O 65%, Ca 29%"}, {"frequency_cm-1": 301, "symmetry": "A′ (⊥ b)", "relative_intensity": 0, "raman_active": true, "kinetic_energy": "O 49%, Ca 43%"}, {"frequency_cm-1": 302, "symmetry": "A″ (∥ b)", "relative_intensity": 12, "raman_active": true, "kinetic_energy": "O 66%, Ca 27%"}, {"frequency_cm-1": 305, "symmetry": "A′ (⊥ b)", "relative_intensity": 3, "raman_active": true, "kinetic_energy": "O 41%, Ca 37%, Y 17%"}, {"frequency_cm-1": 305, "symmetry": "A″ (∥ b)", "relative_intensity": 2, "raman_active": true, "kinetic_energy": "Ca 51%, O 37%"}, {"frequency_cm-1": 310, "symmetry": "A′ (⊥ b)", "relative_intensity": 5, "raman_active": true, "kinetic_energy": "O 73%, Ca 21%"}, {"frequency_cm-1": 311, "symmetry": "A″ (∥ b)", "relative_intensity": 0, "raman_active": true, "kinetic_energy": "O 73%, Ca 24%", "motion": "turns BO₃ groups"}, {"frequency_cm-1": 321, "symmetry": "A′ (⊥ b)", "relative_intensity": 33, "raman_active": true, "kinetic_energy": "O 58%, Ca 33%"}, {"frequency_cm-1": 328, "symmetry": "A″ (∥ b)", "relative_intensity": 11, "raman_active": true, "kinetic_energy": "O 57%, Ca 38%"}, {"frequency_cm-1": 338, "symmetry": "A′ (⊥ b)", "relative_intensity": 3, "raman_active": true, "kinetic_energy": "O 67%, Ca 27%"}, {"frequency_cm-1": 373, "symmetry": "A′ (⊥ b)", "relative_intensity": 14, "raman_active": true, "kinetic_energy": "O 94%", "motion": "stretches Y–O"}, {"frequency_cm-1": 380, "symmetry": "A″ (∥ b)", "relative_intensity": 2, "raman_active": true, "kinetic_energy": "O 84%"}, {"frequency_cm-1": 461, "symmetry": "A′ (⊥ b)", "relative_intensity": 8, "raman_active": true, "kinetic_energy": "O 93%", "motion": "stretches Y–O"}, {"frequency_cm-1": 590, "symmetry": "A″ (∥ b)", "relative_intensity": 0, "raman_active": true, "kinetic_energy": "O 90%", "motion": "bends BO₃ groups"}, {"frequency_cm-1": 597, "symmetry": "A″ (∥ b)", "relative_intensity": 0, "raman_active": true, "kinetic_energy": "O 90%", "motion": "bends BO₃ groups"}, {"frequency_cm-1": 602, "symmetry": "A′ (⊥ b)", "relative_intensity": 0, "raman_active": true, "kinetic_energy": "O 89%", "motion": "bends BO₃ groups"}, {"frequency_cm-1": 609, "symmetry": "A′ (⊥ b)", "relative_intensity": 1, "raman_active": true, "kinetic_energy": "O 91%", "motion": "bends BO₃ groups"}, {"frequency_cm-1": 623, "symmetry": "A″ (∥ b)", "relative_intensity": 0, "raman_active": true, "kinetic_energy": "O 93%", "motion": "bends BO₃ groups"}, {"frequency_cm-1": 631, "symmetry": "A′ (⊥ b)", "relative_intensity": 0, "raman_active": true, "kinetic_energy": "O 89%", "motion": "bends BO₃ groups"}, {"frequency_cm-1": 738, "symmetry": "A′ (⊥ b)", "relative_intensity": 5, "raman_active": true, "kinetic_energy": "B 79%, O 21%", "motion": "bends BO₃ groups"}, {"frequency_cm-1": 745, "symmetry": "A″ (∥ b)", "relative_intensity": 1, "raman_active": true, "kinetic_energy": "B 80%, O 20%", "motion": "bends BO₃ groups"}, {"frequency_cm-1": 747, "symmetry": "A′ (⊥ b)", "relative_intensity": 10, "raman_active": true, "kinetic_energy": "B 78%, O 21%", "motion": "bends BO₃ groups"}, {"frequency_cm-1": 937, "symmetry": "A″ (∥ b)", "relative_intensity": 0, "raman_active": true, "kinetic_energy": "O 99%", "motion": "stretches B–O symmetrically"}, {"frequency_cm-1": 940, "symmetry": "A′ (⊥ b)", "relative_intensity": 0, "raman_active": true, "kinetic_energy": "O 99%", "motion": "stretches B–O symmetrically"}, {"frequency_cm-1": 951, "symmetry": "A′ (⊥ b)", "relative_intensity": 0, "raman_active": true, "kinetic_energy": "O 100%", "motion": "stretches B–O symmetrically"}, {"frequency_cm-1": 1231, "symmetry": "A′ (⊥ b)", "relative_intensity": 66, "raman_active": true, "kinetic_energy": "B 75%, O 25%", "motion": "stretches B–O antisymmetrically"}, {"frequency_cm-1": 1259, "symmetry": "A″ (∥ b)", "relative_intensity": 100, "raman_active": true, "kinetic_energy": "B 75%, O 25%", "motion": "stretches B–O antisymmetrically"}, {"frequency_cm-1": 1272, "symmetry": "A′ (⊥ b)", "relative_intensity": 62, "raman_active": true, "kinetic_energy": "B 73%, O 27%", "motion": "stretches B–O antisymmetrically"}, {"frequency_cm-1": 1293, "symmetry": "A″ (∥ b)", "relative_intensity": 0, "raman_active": true, "kinetic_energy": "B 75%, O 25%", "motion": "stretches B–O antisymmetrically"}, {"frequency_cm-1": 1316, "symmetry": "A′ (⊥ b)", "relative_intensity": 0, "raman_active": true, "kinetic_energy": "B 72%, O 28%", "motion": "stretches B–O antisymmetrically"}, {"frequency_cm-1": 1356, "symmetry": "A″ (∥ b)", "relative_intensity": 0, "raman_active": true, "kinetic_energy": "B 70%, O 29%", "motion": "stretches B–O antisymmetrically"}]}, "structure": {"cell": {"a": 8.056, "b": 15.989, "c": 3.524, "beta": 101.22}, "sites": [["Ca", "4b", 0, 0.1121, 0], ["Ca", "4b", 0.1206, 0.317, 0.326], ["Y", "2a", 0.3615, 0, 0.6756], ["B", "2a", 0.7316, 0, 0.3722], ["B", "4b", 0.3081, 0.194, 0.7538], ["O", "2a", 0.1898, 0, 0.0958], ["O", "2a", 0.557, 0, 0.2762], ["O", "4b", 0.1494, 0.1729, 0.5569], ["O", "4b", 0.3179, 0.4254, 0.4201], ["O", "4b", 0.3297, 0.2684, 0.9514], ["O", "4b", 0.4442, 0.1411, 0.7492]], "relaxed_in": "r²SCAN", "starting_structure": "a calculated one from the Materials Project"}, "ground_state": {"method": "r²SCAN", "program": "dft", "energy_above_hull_meV_per_atom": 2, "magnetic_order": "none"}, "notes_on_the_results": {"notes": ["The Born charges, as means over directions and each element's atoms, are 2.40 for Ca, 3.66 for Y, 1.99 for B and −1.92 for O. A line's dipole needn't follow from the mean Born charges, since their principal values run from 0.43 to 3.00 for B and from −2.90 to −1.33 for O."]}, "run_times": {"this_property": ["r²SCAN DFPT Γ-point phonons, permittivity and Born charges with their ground state (18 atoms, 48 k-points, further k-points of its own for the field's response): 55 s on 16 vCPUs (AMD EPYC)."]}}